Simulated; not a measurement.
{"material": "amorphous C₅₁H₄₉ at 1.536 g/cm³", "family": "covalent amorphous films", "design": {"base": "C", "second": "H", "second_percent": 49, "third": null, "third_percent": 0, "fourth": null, "fourth_percent": 0, "packing": 68}, "nominal_atomic_percent": {"C": 51.0, "H": 49.0}, "method": "One cell of this glass, which learned potentials quenched from the melt and DFT then relaxed. One cell's values scatter about the glass's. Springs hindered gas molecules from forming while it was hot, and where there is Si they also hinder any O from bonding to C or H. The density is an input. So fast a quench leaves far more dangling bonds than a real film has, and the composition may really crystallise or unmix. VASP then calculated the cells in r²SCAN+rVV10 at one k-point, without spin. A learned potential proposes how the ions follow a strain or a field, and directions in which it slides are pinned. That can leave one cell's modulus a fifth too high. The moduli are Voigt's averages, an upper bound. Neighbours are counted within 0.4 Å of the sum of their covalent radii but not across four-membered rings, and their means are over the atoms other than hydrogen. The mean bond length averages each kind of bond's median, and leaves out bonds to hydrogen. The formation energy is from the elements' crystals and molecules, with no correction. The electrons' responses are plain r²SCAN's. The spectrum is of independent electrons on a finer mesh, with the empty bands raised by HSE06's shift. The index is at 633 nm, from ε∞ in a finite field, with that spectrum's dispersion.", "check_against_measurements": {"summary": "Against measurements on deposited films, at their measured densities, this method's mean error, and its root-mean-square error in a change, were: Young's modulus 15% high and 31% (9 cases, and 4 with no value); index 31% high and 76% (10 cases, and 7 with no value); dielectric constant κ 4% low and 23% (13 cases, and 1 with no value). Over amorphous materials of all sorts, they were 1% high and 2% for 50 bond lengths, and 1% high and 13% for 53 coordination numbers. The index did no better than predicting no change. No formation energy or thermal conductivity was compared.", "properties": {"Young's modulus": {"bar": "missed, with an error in a change of 31%, against a bar of 22% and 143% for predicting no change", "least_change_taken_as_resolved": "37%"}, "dielectric constant κ": {"bar": "missed, with an error in a change of 23%, against a bar of 15% and 40% for predicting no change", "least_change_taken_as_resolved": "27%"}, "mean bond length": {"bar": "missed, with an error in a change of 2.7% among films, against a bar of 2% and 22% for predicting no change", "least_change_taken_as_resolved": "4%"}, "mean coordination number": {"bar": "missed, with an error in a change of 13% (15% among films), against a bar of 10% and 69% for predicting no change", "least_change_taken_as_resolved": "17%"}}, "failed": {"refractive index": "an error in a change of 76%, against a bar of 3.5% and 18% for predicting no change"}}, "atoms_in_the_cell": {"C": 77, "H": 74}, "density_g_per_cm3": 1.536, "youngs_modulus_gpa": 72.861, "mean_coordination": 3.429, "mean_bond_length_angstrom": 1.473, "formation_energy_ev_per_atom": 0.066, "pressure_gpa": 3.68, "bulk_modulus_gpa": 64.565, "shear_modulus_gpa": 27.769, "hse06_gap_between_levels_at_gamma_ev": 0.134, "failures": ["It gave no response to a field. Its gap in r²SCAN is under 0.25 eV, which is too narrow for a finite field."], "structure_from_the_learned_potential": {"cubic_cell_side_angstrom": 10.261, "positions_angstrom": {"C": [[7.313, 4.471, 6.189], [2.111, 0.09, 6.748], [6.555, 8.332, 6.979], [2.49, 6.908, 3.897], [2.881, 2.475, 2.318], [0.792, 7.758, 9.741], [5.279, 2.006, 0.206], [9.029, 4.209, 0.894], [8.409, 1.696, 6.053], [9.881, 7.044, 1.476], [1.722, 9.617, 7.912], [1.766, 1.662, 4.85], [1.212, 1.178, 6.184], [3.769, 2.291, 3.59], [9.925, 8.363, 3.545], [0.971, 3.754, 6.536], [0.921, 2.377, 7.205], [0.884, 2.513, 10.246], [2.167, 7.709, 9.398], [5.538, 8.895, 6.096], [5.037, 8.324, 8.844], [8.659, 2.091, 7.478], [9.418, 7.189, 5.737], [3.997, 8.74, 8.062], [7.14, 7.162, 9.049], [5.002, 3.068, 3.546], [0.224, 7.992, 2.218], [3.048, 2.095, 4.808], [9.935, 2.782, 9.394], [6.381, 7.814, 1.972], [1.439, 7.013, 4.937], [5.101, 1.633, 1.663], [8.158, 5.28, 1.42], [3.934, 4.938, 8.486], [3.271, 9.923, 6.106], [3.8, 1.306, 2.332], [10.235, 7.163, 4.485], [3.819, 5.723, 7.197], [3.965, 5.786, 9.766], [0.658, 2.8, 1.434], [10.214, 8.763, 9.324], [6.302, 7.981, 8.294], [0.396, 9.665, 8.386], [8.813, 3.385, 9.994], [6.95, 4.767, 1.886], [6.443, 3.559, 1.5], [4.444, 1.564, 9.525], [0.293, 9.625, 4.017], [8.218, 6.398, 8.454], [9.886, 2.359, 8.009], [6.939, 3.558, 5.052], [10.239, 0.571, 3.489], [4.257, 9.123, 1.805], [7.075, 2.079, 5.403], [10.011, 3.782, 1.765], [2.723, 6.55, 9.971], [7.539, 1.929, 8.447], [8.409, 8.626, 3.284], [3.097, 5.77, 3.571], [3.263, 10.159, 2.323], [8.59, 6.541, 1.822], [4.446, 1.832, 8.073], [0.991, 1.616, 3.635], [5.585, 2.846, 2.351], [1.709, 5.873, 0.534], [1.461, 2.276, 2.488], [7.515, 2.926, 9.569], [7.682, 0.532, 9.095], [4.224, 9.153, 6.732], [7.684, 7.398, 2.703], [9.127, 0.641, 2.569], [0.383, 6.58, 0.274], [2.644, 8.72, 8.511], [5.365, 8.649, 2.746], [6.458, 2.912, 0.2], [5.501, 3.905, 4.648], [8.304, 9.858, 2.43]], "H": [[1.676, 4.811, 0.293], [5.83, 0.839, 1.88], [4.87, 3.772, 5.527], [8.489, 0.6, 5.976], [7.856, 10.04, 8.333], [1.46, 6.106, 5.54], [5.449, 4.979, 4.435], [3.425, 1.923, 7.722], [6.985, 1.495, 4.483], [7.6, 3.762, 4.202], [2.83, 4.833, 4.046], [7.383, 6.774, 3.558], [6.864, 6.943, 10.063], [2.383, 10.14, 1.668], [4.862, 8.178, 9.891], [7.522, 9.925, 1.689], [7.083, 5.502, 5.916], [3.529, 0.03, 5.128], [6.781, 0.253, 9.636], [6.738, 4.247, 7.091], [6.234, 1.78, 6.033], [4.866, 4.376, 8.498], [5.869, 6.92, 1.611], [1.974, 5.904, 1.598], [2.976, 6.409, 7.216], [8.524, 0.543, 9.785], [3.654, 0.896, 9.865], [5.905, 9.785, 5.561], [3.123, 4.21, 8.555], [10.027, 5.924, 9.925], [7.947, 8.864, 4.253], [9.192, 8.771, 9.676], [4.922, 8.04, 3.535], [6.447, 5.256, 2.707], [5.841, 9.503, 3.236], [8.968, 1.539, 1.99], [4.089, 5.095, 0.346], [2.887, 9.883, 3.308], [6.668, 8.364, 1.076], [10.039, 4.198, 2.765], [9.971, 0.113, 7.959], [4.714, 9.538, 0.905], [3.672, 5.06, 6.35], [4.724, 6.3, 7.005], [4.871, 0.988, 7.529], [0.224, 3.837, 5.744], [9.553, 8.127, 6.283], [2.778, 7.821, 3.394], [7.534, 8.164, 6.574], [8.369, 7.042, 5.511], [1.944, 3.953, 6.097], [6.608, 1.941, 7.91], [3.871, 5.734, 2.812], [9.983, 6.259, 3.923], [0.76, 4.524, 7.282], [1.142, 1.454, 10.097], [1.15, 8.432, 1.882], [9.205, 2.08, 5.413], [0.253, 0.704, 5.993], [3.18, 3.287, 1.663], [1.166, 9.523, 4.643], [3.696, 8.245, 1.467], [1.789, 3.036, 9.888], [8.367, 5.461, 8.983], [1.726, 2.355, 7.938], [7.979, 6.172, 7.43], [5.389, 8.178, 5.27], [9.177, 6.918, 8.412], [4.98, 2.73, 7.796], [8.368, 4.407, 6.445], [4.876, 6.369, 9.724], [1.685, 7.83, 5.621], [3.601, 2.208, 5.728], [9.73, 6.38, 6.392]]}}, "structure_relaxed_by_dft": {"cubic_cell_side_angstrom": 10.261, "positions_angstrom": {"C": [[7.37, 4.491, 6.09], [2.106, 0.091, 6.75], [6.59, 8.342, 7.074], [2.504, 6.886, 3.845], [2.844, 2.476, 2.283], [0.745, 7.738, 9.71], [5.23, 2.017, 0.157], [9.003, 4.221, 0.868], [8.404, 1.692, 6.01], [9.88, 7.03, 1.481], [1.708, 9.611, 7.904], [1.767, 1.644, 4.842], [1.208, 1.188, 6.18], [3.781, 2.253, 3.574], [9.933, 8.328, 3.558], [1.039, 3.773, 6.603], [0.928, 2.373, 7.219], [0.834, 2.437, 0.001], [2.137, 7.709, 9.417], [5.613, 9.049, 6.241], [5.048, 8.337, 8.93], [8.653, 2.073, 7.446], [9.502, 7.232, 5.803], [4.004, 8.78, 8.137], [7.102, 7.037, 9.085], [4.995, 3.065, 3.512], [0.246, 7.953, 2.228], [3.047, 2.091, 4.789], [9.909, 2.763, 9.389], [6.363, 7.787, 2.03], [1.482, 6.985, 4.917], [5.066, 1.642, 1.616], [8.139, 5.306, 1.361], [4.023, 4.988, 8.549], [3.298, 9.957, 6.149], [3.777, 1.314, 2.321], [10.261, 7.147, 4.515], [3.884, 5.763, 7.25], [3.948, 5.806, 9.847], [0.614, 2.794, 1.443], [10.156, 8.719, 9.248], [6.299, 7.931, 8.375], [0.364, 9.632, 8.324], [8.786, 3.377, 9.975], [6.943, 4.759, 1.856], [6.397, 3.585, 1.446], [4.383, 1.623, 9.46], [0.3, 9.602, 4.016], [8.193, 6.339, 8.401], [9.87, 2.339, 7.991], [6.951, 3.554, 4.986], [10.239, 0.545, 3.483], [4.252, 9.123, 1.835], [7.062, 2.081, 5.379], [9.988, 3.783, 1.76], [2.678, 6.539, 9.99], [7.527, 1.896, 8.423], [8.422, 8.59, 3.315], [3.119, 5.755, 3.506], [3.243, 10.163, 2.326], [8.578, 6.534, 1.815], [4.431, 1.967, 8.023], [0.984, 1.599, 3.635], [5.554, 2.861, 2.304], [1.616, 5.775, 0.436], [1.443, 2.262, 2.492], [7.487, 2.918, 9.534], [7.665, 0.509, 9.084], [4.259, 9.228, 6.824], [7.678, 7.368, 2.737], [9.116, 0.607, 2.563], [0.323, 6.558, 0.245], [2.638, 8.732, 8.541], [5.356, 8.658, 2.792], [6.421, 2.921, 0.146], [5.505, 3.909, 4.615], [8.289, 9.823, 2.453]], "H": [[1.537, 4.779, 10.252], [5.804, 0.852, 1.83], [4.894, 3.762, 5.51], [8.492, 0.593, 5.923], [7.807, 10.002, 8.323], [1.522, 6.07, 5.513], [5.429, 4.985, 4.404], [3.43, 2.151, 7.64], [6.93, 1.469, 4.478], [7.601, 3.716, 4.113], [2.875, 4.813, 3.991], [7.408, 6.73, 3.596], [6.837, 6.757, 10.09], [2.367, 10.135, 1.659], [4.864, 8.156, 9.97], [7.467, 9.895, 1.754], [7.157, 5.52, 5.784], [3.577, 0.07, 5.175], [6.76, 0.253, 9.638], [6.801, 4.308, 7.009], [6.226, 1.832, 6.041], [4.994, 4.488, 8.587], [5.836, 6.884, 1.701], [1.867, 5.613, 1.491], [3.004, 6.409, 7.259], [8.52, 0.512, 9.764], [3.573, 0.957, 9.76], [6.001, 10.029, 5.907], [3.252, 4.209, 8.595], [9.893, 5.952, 9.923], [7.955, 8.836, 4.287], [9.113, 8.705, 9.545], [4.904, 8.072, 3.6], [6.554, 5.17, 2.781], [5.843, 9.522, 3.261], [8.942, 1.5, 1.975], [4.031, 5.087, 0.415], [2.851, 9.902, 3.314], [6.641, 8.304, 1.106], [10.007, 4.212, 2.76], [9.932, 0.045, 7.846], [4.721, 9.532, 0.934], [3.767, 5.08, 6.408], [4.764, 6.376, 7.048], [4.815, 1.122, 7.445], [0.33, 3.904, 5.778], [9.664, 8.196, 6.301], [2.766, 7.804, 3.332], [7.566, 8.169, 6.66], [8.44, 7.09, 5.629], [2.037, 3.968, 6.212], [6.594, 1.902, 7.882], [3.874, 5.721, 2.723], [9.97, 6.226, 3.992], [0.816, 4.525, 7.37], [1.001, 1.346, 10.173], [1.198, 8.363, 1.91], [9.194, 2.091, 5.367], [0.247, 0.721, 5.985], [3.143, 3.306, 1.645], [1.201, 9.507, 4.609], [3.697, 8.238, 1.494], [1.792, 2.862, 9.904], [8.422, 5.369, 8.839], [1.708, 2.297, 7.978], [7.912, 6.177, 7.372], [5.506, 8.512, 5.285], [9.114, 6.931, 8.354], [5.037, 2.842, 7.813], [8.43, 4.414, 6.336], [4.844, 6.424, 9.87], [1.75, 7.8, 5.604], [3.585, 2.299, 5.705], [9.839, 6.449, 6.481]]}}, "run_times": ["melt and quenches on learned NEPs in LAMMPS, and an anneal on PET-MAD-S 1.6, 6 runs (151 atoms): 5,554 to 8,359 s each on 4 vCPUs (AMD EPYC, Intel Xeon).", "r²SCAN+rVV10 relaxation in VASP, 5 runs (151 atoms): 821 to 4,385 s each on 16 vCPUs (AMD EPYC, Intel Xeon).", "r²SCAN response to a field in VASP, with no result, 3 runs: 93 to 496 s each on 16 vCPUs (AMD EPYC, Intel Xeon).", "r²SCAN+rVV10 elastic constants in VASP, 5 runs (151 atoms): 1,121 to 4,641 s each on 16 vCPUs (AMD EPYC, Intel Xeon).", "HSE06 levels in VASP, 4 runs (151 atoms): 91 to 674 s each on 16 vCPUs (AMD EPYC, Intel Xeon).", "r²SCAN optical spectrum in VASP, 4 runs (151 atoms): 433 to 2,294 s each on 16 vCPUs (AMD EPYC, Intel Xeon).", "r²SCAN response to a field in VASP (151 atoms): 1,604 s on 16 vCPUs (AMD EPYC).", "r²SCAN+rVV10 force constants in VASP (151 atoms): 786 s on 16 vCPUs (AMD EPYC)."]}